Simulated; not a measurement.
{"formula": "Ta4Nb2Fe7", "space_group": "R-3m", "property": "relaxed structure and formation energy", "method": {"name": "r²SCAN", "program": "dft", "known_error": "On magnetic metals in our tests, it missed measured formation enthalpies by 0.08 eV per atom and volumes by 2% on average. Its competing phases and elements may have used any of our builds. Put on one zero, their energies agreed within 0.13 meV per atom in nine of ten, but about one magnetic run in fifty ended in another state."}, "notes": ["A learned potential took the relaxation's first steps, and DFT finished it. No distortion of lower symmetry was looked for, except any that an order of spins or orbitals brings, so the crystal may be unstable against one.", "The values with spin–orbit coupling rest on a further run, with no atom moved and the spins started along c. All the others leave it out.", "The hull is built from a list of measured and predicted phases of these elements, in the same method. Most of those were relaxed by a learned potential and then loosely by DFT, which in a few left the potential's cell as it was.", "In our tests the cohesive energies of 22 transition metals missed by 0.4 eV per atom on average, and a compound carries its elements' errors in proportion.", "The states at the Fermi level are averaged over about 0.1 eV.", "A label such as Ta1 counts that element's sites, in the structure's order.", "The formation energy is relative to bcc Ta, bcc Nb and ferromagnetic bcc Fe.", "Our list of phases has no other structure of this formula, so none was compared.", "r²SCAN puts the magnetic metals Cr, Fe and Co too low in energy beside many of their compounds, so one that has been made can seem unstable, most of all where that element is among its competing phases. In our tests, the formation energies of CoSb, Co₂P, Zr₂Co, HfCo₂, FeGe, FeSi and Cr₃Si lay about 0.1 to 0.2 eV per atom above measured ones, but those of Pt's alloys with Cr or Fe (CrPt₃, FePt, FePt₃ and Fe₃Pt) lay about as far below.", "A non-collinear magnetic order, of which none was calculated, may be lower.", "r²SCAN can give a metal moments that are too large, or that the real one lacks, and can choose the wrong order."], "structure": {"cell": {"a": 4.901, "c": 26.914}, "sites": [["Ta", "6c", 0, 0, 0.168], ["Ta", "6c", 0, 0, 0.4519], ["Nb", "6c", 0, 0, 0.3482], ["Fe", "3a", 0, 0, 0], ["Fe", "18h", 0.1662, 0.8338, 0.7419]], "relaxed_in": "r²SCAN", "before_relaxation": {"source": "a calculated one, made by putting other elements into a structure from the Materials Project or the Crystallography Open Database and relaxing it with the learned potential PET-OMat", "space_group": "R-3m", "cell": {"a": 4.859, "c": 26.754}, "sites": [["Ta", "6c", 0, 0, 0.1661], ["Ta", "6c", 0, 0, 0.4502], ["Nb", "6c", 0, 0, 0.3467], ["Fe", "3a", 0, 0, 0], ["Fe", "18h", 0.1665, 0.8335, 0.7417]]}}, "values": {"formation_energy_eV_per_atom": -0.07, "energy_above_hull_meV_per_atom": 3, "cohesive_energy_eV_per_atom": 6.02, "band_gap_eV": 0.0, "states_at_fermi_level_per_eV_per_atom": 0.79, "unenhanced_sommerfeld_coefficient_mJ_per_K2_per_mol_of_atoms": 1.87, "density_g_per_cm3": 11.57, "volume_Å3_per_atom": 14.36, "magnetic_order": "antiferromagnetic", "kind_of_order_is_decided_in_this_method": true, "net_moment_μB_per_formula_unit": 0.0, "formation_energy_with_spin_orbit_eV_per_atom": -0.075, "band_gap_with_spin_orbit_eV": 0.0, "states_at_fermi_level_with_spin_orbit_per_eV_per_atom": 0.79, "dimensions_of_bonding": 3, "is_polar": false, "nearest_neighbours_Å": {"Fe–Fe": 2.44, "Ta–Ta": 2.59, "Ta–Fe": 2.71, "Ta–Nb": 2.79}, "neighbours": {"Ta1": "6 Fe (3 at 2.80 and 3 at 2.87 Å) and 9 Ta (3 at 2.83, 3 at 3.10 and 3 at 3.13 Å)", "Ta2": "7 Ta (1 at 2.59, 3 at 3.10 and 3 at 3.13 Å), 6 Fe at 2.71 Å and 1 Nb at 2.79 Å", "Nb": "1 Ta at 2.79 Å, 12 Fe (3 at 2.81, 3 at 2.86 and 6 at 2.94 Å) and 3 Nb at 2.94 Å", "Fe1": "6 Fe at 2.47 Å and 6 Nb at 2.86 Å [icosahedron]", "Fe2": "5 Fe (2 at 2.44, 2 at 2.46 and 1 at 2.47 Å), 4 Ta (2 at 2.71, 1 at 2.80 and 1 at 2.87 Å) and 3 Nb (1 at 2.81 and 2 at 2.94 Å) [icosahedron]"}, "lowest_mixture_of_other_formulas": [{"formula": "Ta6Fe7", "space_group": "R-3m", "share_of_atoms": 0.667, "formation_energy_eV_per_atom": -0.094, "structure_is_from": "the Materials Project"}, {"formula": "Nb6Fe7", "space_group": "R-3m", "share_of_atoms": 0.333, "formation_energy_eV_per_atom": -0.033, "structure_is_from": "the Materials Project"}], "energy_above_that_mixture_meV_per_atom": 3}, "run_times": {"relaxation_and_ground_state": ["The learned potential PET-OMat, first guess at the structure, which DFT may not use (13 atoms): 11 s on 4 vCPUs (AMD EPYC).", "r²SCAN single point, 5 runs (13 atoms): from 12 s (50 k-points, spin-polarised) to 33 s (256 k-points, spin-polarised, light settings) on 4 vCPUs (AMD EPYC), summing to 1.9 min.", "r²SCAN single point, 23 runs (spin-polarised): from 10 s to 55 s (both of those: 13 atoms, 256 k-points, light settings) on 16 vCPUs (AMD EPYC), summing to 13 min.", "r²SCAN relaxation, 4 runs (spin-polarised): from 22 s (13 atoms, 256 k-points, 7 steps) to 46 s (26 atoms, 100 k-points, 7 steps) on 16 vCPUs (AMD EPYC), summing to 2.2 min.", "r²SCAN single point (13 atoms, 256 k-points, spin-polarised, light settings): 24 s on 16 vCPUs (AMD EPYC).", "r²SCAN single point with band energies (26 atoms, 256 k-points, bands at 88 k-points, spin-polarised): 71 s on 16 vCPUs (AMD EPYC).", "r²SCAN single point with density of states (26 atoms, 64 k-points, 512-point k-mesh for the density of states, spin-polarised): 36 s on 16 vCPUs (AMD EPYC).", "r²SCAN+SOC single point with density of states (26 atoms, 64 k-points, 512-point k-mesh for the density of states): 1.8 min on 16 vCPUs (AMD EPYC).", "Together these used 5.2 vCPU-hours."]}}